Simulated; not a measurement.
{"film": "amorphous In–Ga–Zn oxide (In:Ga:Zn = 2:1:1)", "defect": "an oxygen vacancy", "method": "Plane-wave PAW DFT in VASP 6.6.1, with the potentials In_d, Ga_d_GW, Zn, O and H, at 450 eV, in a periodic amorphous cell of about 72 metal atoms, made self-consistent at the one k-point (¼, ¼, ¼). Each run begins with a rough one in PBEsol, which in a charged cell gives a BRMIX warning, as it starts from neutral atoms. Every run is a single point at a structure that r²SCAN relaxed in our DFT code, in a cell that a learned potential had quenched. A defect's structure is a minimum from a search about one site. It needn't be the lowest there, nor its charge the stable one. The cell has one defect for about 100 O, and a uniform background cancels any charge. Its O are matched to the perfect film's by the least movement, which also names any vacant site, and a distance from the defect is from the nearest of that site and its H. The O K edge is the absorption of X-rays by one O's 1s electron, in the dipole approximation, as the mean of three polarisations. The cell is made self-consistent, without spin, with a whole 1s electron or half of one taken from that O and from the cell, in the meta-GGA r²SCAN or LAK. With that density held, the empty levels are found at four special k-points. A line's energy is its level, plus the cost in total energy of the whole hole in the same functional, plus one constant for each method, which puts crystalline ZnO's highest peak at 537.6 eV, the median of seven published spectra, which span 1.1 eV. Lines are Gaussians, 1 eV wide at half height, and there are no vibrations or excitations of a second electron. Everything is for 528 to 548 eV. The edge is where the cross-section first reaches 0.25 Mb, the mean energy is weighted by it, and a peak is a maximum that stands out by 3% of the highest. An initial-state shift is the depth of r²SCAN's 1s level with no hole, less the mean in the perfect cell. For that, the levels of the half of the atoms that lie furthest from the defect are aligned with the perfect cell's. The O is the hydroxyl's, or at a vacancy the one within 4 Å whose level the vacancy changes most, up or down. It's compared with the O at the same site of the perfect film. A film's spectrum would be the mean over all its O. In, Ga and Zn count as bonded to O within 2.65, 2.35 and 2.5 Å, and to H within 2.45, 2.2 and 2.25, and H to O within 1.3.", "film's_making": "The film is modelled by 8 cubic, periodic and stoichiometric cells of 171 atoms, with no surface and no hydrogen of their own. A learned potential cooled each from a melt, at 10 K/ps from 1,900 to 700 K, at no pressure. r²SCAN relaxed the cells to zero pressure, though a cube keeps a shear stress of about 1 GPa, and aged them: it put a vacancy (neutral, and +2) or a proton at each O, or a hydride beside each metal atom, relaxed, undid that and relaxed again, and kept any form that was over 0.04 eV lower with no O–O or metal–metal bond. A wider search can still find lower ones. A sputtered or ALD film isn't made so, and its structure may differ.", "known_errors": "At three sites in r²SCAN with a whole hole, a 3×3×3 mesh in place of the four k-points changed the cross-section by 1% on average, and moved the edge and peaks by at most 0.1 eV, though a faint peak can come or go. No larger cell was tried, and no second code has repeated a spectrum.", "lab_check": "Six measured peaks of crystalline β-Ga₂O₃, In₂O₃ and Mg(OH)₂ were compared with our nearest ones. On the scale that we had fixed beforehand, from the highest peaks of ZnO and MgO, r²SCAN's with a whole hole were 1.0 eV off on average, or 30% of the peaks' spacing, which misses our bar of 15%. That matched different peaks of MgO, so after seeing the spectra we set the scale here on ZnO alone. On it the miss is 0.5 eV (15%) with a whole hole in either functional, which is no fresh test. Half a hole does as well on the oxides, but gives no separate first peak in the hydroxide. The heights weren't checked, and we found no measured spectrum of a film like these or of a defect.", "series": "O K edges: oxygen vacancies in amorphous In–Ga–Zn oxide (In:Ga:Zn = 2:1:1)", "cell": {"name": "cell 7, site 111", "atoms_with_no_defect": "In36 Ga18 Zn18 O99", "side_Å": 13.11, "film's_density_g/cm³": 6.1}, "charge": "0", "metals_about_the_vacant_site_in_the_perfect_film": "In3Zn", "atoms_within_4_Å_of_the_defect_or_described_below,_by_their_numbers_in_this_cell,_xyz_in_Å": "the vacant site: 0.00 0.00 0.00; In 23: -0.69 1.43 -0.93; In 27: -1.34 -0.38 1.48; Zn 61: 1.21 -0.58 -1.63; In 24: 1.92 0.19 1.72; O 106: 0.10 0.93 2.47; O 139: 2.63 0.07 -0.32; O 166: -0.30 -2.36 1.62; O 169: 0.41 0.77 -2.83; O 158: 0.39 -2.65 -1.36; O 83: 1.60 2.51 -0.83; O 147: -2.71 0.90 -1.39; O 118: -2.27 -2.23 -0.35; O 164: -0.88 3.15 0.46; Ga 38: -0.75 -3.23 0.03; O 79: 2.54 -1.76 1.68; O 111: -3.25 0.68 1.70; Ga 53: 0.89 3.72 0.38; O 136: -1.62 -1.43 -3.24; O 107: -0.66 3.12 -2.34; Ga 36: 3.44 1.67 -1.04", "about_this_form": ["In r²SCAN this form's highest filled level lies 0.3 to 0.7 eV under the conduction edge. "], "O": "atom 139", "is": "the most changed O within 4 Å", "neighbours_(and_how_many_O_each_metal_has)": "Ga at 1.94 Å (5 O), Zn at 2.04 Å (4 O), Zn at 2.13 Å (4 O), In at 2.16 Å (4 O)", "from_the_defect_Å": 2.65, "in_the_perfect_film": "Ga at 1.88 Å (5 O), Zn at 2.08 Å (4 O), Zn at 2.10 Å (5 O), In at 2.15 Å (5 O)", "moved_from_there_Å": 0.18, "initial-state_shift_in_r²SCAN_eV": 0.53, "of_which_the_change_from_the_perfect_film_eV": 0.55, "absorption_in_the_perfect_film": {"cross-section_in_Mb_at_every_0.5_eV_from_528_eV": {"r²SCAN, whole hole": "0.00 0.00 0.00 0.00 0.00 0.01 0.04 0.12 0.25 0.41 0.63 0.84 1.00 0.99 0.91 0.79 0.65 0.63 0.70 0.79 0.80 0.77 0.72 0.65 0.55 0.46 0.42 0.46 0.52 0.52 0.53 0.56 0.55 0.49 0.44 0.39 0.34 0.32 0.32 0.33 0.35", "r²SCAN, half a hole": "0.00 0.00 0.00 0.00 0.01 0.04 0.09 0.18 0.29 0.43 0.58 0.74 0.91 1.02 1.01 0.83 0.75 0.78 0.86 0.88 0.90 0.93 0.93 0.86 0.71 0.57 0.52 0.57 0.62 0.65 0.66 0.64 0.64 0.63 0.56 0.46 0.41 0.39 0.39 0.40 0.42", "LAK, whole hole": "0.00 0.00 0.00 0.00 0.00 0.01 0.05 0.14 0.27 0.43 0.66 0.86 0.97 0.94 0.87 0.73 0.62 0.62 0.69 0.78 0.76 0.71 0.67 0.61 0.52 0.45 0.41 0.45 0.51 0.50 0.51 0.55 0.54 0.48 0.43 0.38 0.34 0.31 0.31 0.33 0.34"}, "peaks_in_eV_(and_Mb)": {"r²SCAN, whole hole": "534.2 (1.02), 537.7 (0.81), 543.6 (0.57)", "r²SCAN, half a hole": "534.7 (1.04), 538.7 (0.94), 542.8 (0.66)", "LAK, whole hole": "534.0 (0.98), 537.6 (0.79), 543.6 (0.55)"}, "edge_eV": {"r²SCAN, whole hole": 531.99, "r²SCAN, half a hole": 531.84, "LAK, whole hole": 531.93}, "mean_energy_eV": {"r²SCAN, whole hole": 538.82, "r²SCAN, half a hole": 539.09, "LAK, whole hole": 538.79}}, "absorption_with_the_defect": {"cross-section_in_Mb_at_every_0.5_eV_from_528_eV": {"r²SCAN, whole hole": "0.00 0.00 0.00 0.00 0.00 0.01 0.06 0.23 0.49 0.59 0.68 0.86 0.99 1.03 0.92 0.75 0.65 0.66 0.72 0.74 0.69 0.60 0.54 0.48 0.46 0.41 0.38 0.42 0.45 0.41 0.42 0.49 0.53 0.58 0.58 0.51 0.41 0.35 0.34 0.34 0.36", "r²SCAN, half a hole": "0.00 0.00 0.00 0.00 0.01 0.04 0.15 0.39 0.57 0.58 0.67 0.80 0.97 1.11 1.06 0.86 0.77 0.84 0.92 0.90 0.81 0.75 0.71 0.65 0.56 0.47 0.47 0.51 0.48 0.46 0.52 0.58 0.63 0.68 0.68 0.58 0.47 0.41 0.39 0.39 0.43", "LAK, whole hole": "0.00 0.00 0.00 0.00 0.00 0.01 0.08 0.28 0.50 0.59 0.72 0.88 0.97 0.96 0.84 0.69 0.62 0.64 0.70 0.71 0.64 0.55 0.50 0.45 0.44 0.40 0.38 0.41 0.43 0.40 0.42 0.48 0.52 0.57 0.57 0.49 0.40 0.35 0.34 0.33 0.35"}, "peaks_in_eV_(and_Mb)": {"r²SCAN, whole hole": "534.4 (1.03), 537.4 (0.74), 541.9 (0.45), 544.7 (0.59)", "r²SCAN, half a hole": "534.6 (1.12), 537.1 (0.92), 541.5 (0.51), 544.7 (0.69)", "LAK, whole hole": "534.2 (0.99), 537.3 (0.72), 541.9 (0.44), 544.7 (0.58)"}, "edge_eV": {"r²SCAN, whole hole": 531.53, "r²SCAN, half a hole": 531.24, "LAK, whole hole": 531.45}, "mean_energy_eV": {"r²SCAN, whole hole": 538.68, "r²SCAN, half a hole": 538.75, "LAK, whole hole": 538.64}}, "change_from_the_perfect_film_eV": {"edge": {"r²SCAN, whole hole": -0.46, "r²SCAN, half a hole": -0.6, "LAK, whole hole": -0.48}, "mean energy": {"r²SCAN, whole hole": -0.14, "r²SCAN, half a hole": -0.34, "LAK, whole hole": -0.15}}, "run_times": ["r²SCAN ground state, with core levels and field gradients, in VASP, 2 runs (170 to 171 atoms): 644 to 690 s each on 16 vCPUs (AMD EPYC, Intel Xeon).", "r²SCAN single point with a core hole, and its absorption at that density, in VASP, 2 runs (170 to 171 atoms): 1,994 to 2,519 s each on 16 vCPUs (AMD EPYC, Intel Xeon).", "r²SCAN single point with half a core hole, and its absorption at that density, in VASP, 2 runs (170 to 171 atoms): 2,438 to 2,474 s each on 16 vCPUs (AMD EPYC).", "LAK single point with a core hole, and its absorption at that density, in VASP, 2 runs (170 to 171 atoms): 2,329 to 3,064 s each on 16 vCPUs (AMD EPYC, Intel Xeon).", "LAK ground state, with core levels and field gradients, in VASP, 2 runs (170 to 171 atoms): 830 to 1,019 s each on 16 vCPUs (AMD EPYC)."]}